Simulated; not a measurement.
{"formula": "CsK2CdCl5", "space_group": "Immm", "property": "Bader charges", "method": {"name": "r²SCAN+rVV10, with Bader's analysis of the density", "program": "our DFT code", "known_error": "In our tests on over 100 crystals, our DFT code's and VASP's mean charges of an element differed by 0.01 e in the median, and by about 0.3 e at most, in perchlorates, where our DFT code's match a calculation with all the electrons."}, "notes": ["Sites are numbered by element in the order of the structure's list, and are given only where an element's atoms differ by 0.05 e or more.", "A Bader charge is not an oxidation state: in a salt it's usually smaller, and in an alloy it also counts how the atoms share the space.", "Our own script averages the atoms' charges, and gives any maximum of the density on a bond between two like atoms of a non-metal or metalloid to those atoms.", "The remaining notes are on the crystal's structure and ground state.", "The gap of a halide in r²SCAN+rVV10 is typically 25 to 35% too narrow, by our tests."], "structure": {"cell": {"a": 5.079, "b": 7.429, "c": 14.717}, "sites": [["Cs", "2a", 0, 0, 0], ["K", "4j", 0.5, 0, 0.2932], ["Cd", "2c", 0.5, 0.5, 0], ["Cl", "2d", 0.5, 0, 0.5], ["Cl", "8l", 0, 0.2429, 0.3694]], "relaxed_in": "r²SCAN+rVV10", "starting_structure": "a calculated one from the Alexandria database"}, "values": {"mean_charges_e": {"Cs": 0.88, "K": 0.86, "Cd": 1.21, "Cl": -0.76}, "charges_of_unlike_sites_e": {"Cl1": -0.71, "Cl2": -0.78}, "mean_basin_volumes_Å3": {"Cs": 39.2, "K": 21.4, "Cd": 15.2, "Cl": 33.8}}, "ground_state": {"method": "r²SCAN+rVV10", "program": "our DFT code", "energy_above_hull_meV_per_atom": 19, "magnetic_order": "none"}, "notes_on_the_results": {"notes": ["The basins leave out 4% of the cell, where the density is under 0.001 electrons per bohr³."]}, "run_times": {"this_property": ["Our DFT code, r²SCAN+rVV10 single point with Bader charges (9 atoms, 135 k-points): 30 s on 4 vCPUs (Intel Xeon)."]}}